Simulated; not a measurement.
{"formula": "Sr3Ga2SbO9", "space_group": "P-3m1", "property": "Bader charges", "method": {"name": "r²SCAN, with Bader's analysis of the density", "program": "our DFT code", "known_error": "In our tests on over 100 crystals, our DFT code's and VASP's mean charges of an element differed by 0.01 e in the median, and by about 0.3 e at most, in perchlorates, where our DFT code's match a calculation with all the electrons."}, "notes": ["Sites are numbered by element in the order of the structure's list, and are given only where an element's atoms differ by 0.05 e or more.", "A Bader charge is not an oxidation state: in a salt it's usually smaller, and in an alloy it also counts how the atoms share the space.", "Our own script averages the atoms' charges, and gives any maximum of the density on a bond between two like atoms of a non-metal or metalloid to those atoms.", "Electrons between the atoms, as in an electride, count as an atom's unless the density has a maximum there.", "The values leave out spin–orbit coupling.", "The remaining notes are on the crystal's structure and ground state.", "r²SCAN can give a metal moments that are too large, or that the real one lacks, and can choose the wrong order."], "caution": "The crystal's structure or ground state is in some doubt; see the notes after the results.", "structure": {"cell": {"a": 5.54, "c": 6.849}, "sites": [["Sr", "1a", 0, 0, 0], ["Sr", "2d", "1/3", "2/3", 0.3247], ["Ga", "2d", "1/3", "2/3", 0.8352], ["Sb", "1b", 0, 0, 0.5], ["O", "3e", 0.5, 0, 0], ["O", "6i", 0.1665, 0.8335, 0.6665]], "relaxed_in": "r²SCAN", "starting_structure": "a calculated one from the Alexandria database"}, "values": {"mean_charges_e": {"Sr": 1.63, "Ga": 2.05, "Sb": 3.11, "O": -1.35}, "charges_of_unlike_sites_e": {"O1": -1.27, "O2": -1.39}, "mean_basin_volumes_Å3": {"Sr": 15.7, "Ga": 6.6, "Sb": 8.3, "O": 12.6}}, "ground_state": {"method": "r²SCAN", "program": "our DFT code", "energy_above_hull_meV_per_atom": 59, "magnetic_order": "antiferromagnetic", "kind_of_order_is_decided_in_this_method": false}, "notes_on_the_results": {"notes": ["The remaining notes are on the crystal's structure and ground state.", "The magnetic order is undecided, since the lowest states are too close to rank with confidence.", "The ground state's Fermi level lies about 0.2 eV below a gap of about 2.4 eV, with 2 holes between them for every 30 atoms. The crystal's carriers and moments are those of holes in its anions' p bands. A functional without exact exchange spreads such holes too far, and so can a hybrid on the same symmetric structure. A real crystal would probably trap them, on single anions or in bonds between two, and not be a magnetic metal."]}, "run_times": {"this_property": ["Our DFT code, r²SCAN single point with Bader charges (30 atoms, 243 k-points, spin-polarised): 18 s on 16 vCPUs (AMD EPYC)."]}}